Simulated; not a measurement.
{"formula": "HfPd2Au", "space_group": "P4/mmm", "property": "orbital make-up of the electronic states", "method": {"name": "r²SCAN, with Löwdin's projections of the states", "program": "our DFT code", "known_error": "In our tests on 61 crystals, our DFT code and VASP agreed within 0.05 eV on a centre and 1 point on a share nine times in ten, but another choice of orbitals often changes a share by 10 to 60% of itself, and typically moves a centre by 0.1 eV, or by 0.3 for an early metal's d and 0.7 for a metal's p."}, "notes": ["Our DFT code projects the states on free atoms' orbitals, made orthogonal by Löwdin's method, and our own script averages over energy, so counts and shares are approximate.", "A shell's centre is the mean energy of the middle 80% of its filled states, over all its element's atoms, and its marks are the means around their 10% and 90% points. Its count includes its share of the bonds, so a formally empty shell has one too.", "Energies are from the Fermi level, and states are counted down to −12 eV, or −17 for Hf 5d. A shell may have gaps between its marks, so its centre is a mean and needn't be a level. Weight in a distant band can pull a mark far out, and the centre too.", "Densities of states are of both spins, and are converged to about 5%, except beside narrow peaks and in dips. Those at the Fermi level are averaged over about 0.1 eV, so beside a steep edge they take in its tail.", "These states are calculated without spin–orbit coupling, which would split Au 5d and Hf 5d."], "caution": "Some of these results are doubtful; see the notes after them.", "values": {"filled_shells": {"Hf 5d": {"electrons_per_atom": 2.8, "centre_eV": -3.31, "lower_mark_eV": -5.9, "upper_mark_eV": -0.8}, "Pd 4d": {"electrons_per_atom": 9.2, "centre_eV": -3.54, "lower_mark_eV": -5.5, "upper_mark_eV": -2.1}, "Au 5d": {"electrons_per_atom": 9.7, "centre_eV": -4.81, "lower_mark_eV": -6.1, "upper_mark_eV": -2.5}}, "states_at_the_fermi_level_per_eV_per_atom": 0.31, "mean_states_per_eV_per_atom_in_ranges_from_the_fermi_level": {"−1.5 to 0 eV": 0.35, "−0.3 to 0 eV": 0.29, "0 to 0.3 eV": 0.33, "0 to 1.5 eV": 0.61}, "shares_at_the_fermi_level_percent": {"Hf 5d": 39, "Pd 4d": 17, "Au 5d": 3, "the rest": 40}, "states_at_the_fermi_level_per_eV_per_atom_of_its_element": {"Hf 5d": 0.49, "Pd 4d": 0.1, "Au 5d": 0.041}}, "structure": {"cell": {"a": 3.446, "c": 5.709}, "sites": [["Hf", "1a", 0, 0, 0], ["Pd", "2h", 0.5, 0.5, 0.2471], ["Au", "1b", 0, 0, 0.5]], "relaxed_in": "r²SCAN", "starting_structure": "a calculated one from the Alexandria database"}, "ground_state": {"method": "r²SCAN", "program": "our DFT code", "energy_above_hull_meV_per_atom": 88, "magnetic_order": "none"}, "notes_on_the_results": {"notes": ["Within 1.5 eV of the Fermi level the density of states, per eV and atom and averaged over about 0.1 eV, is highest (0.93) at +1.10 eV. Within 1.5 eV of the Fermi level it is lowest (0.20) at −0.60 eV.", "The rest of the states lies in shells that aren't named, such as most elements' outer s, or in no orbital, as between the atoms. At the Fermi level it is so large that the named shells are a poor description. Most metals' empty p shells aren't projected on, so their neighbours' counts and shares take in part of that weight."]}, "run_times": {"this_property": ["Our DFT code, r²SCAN single point with density of states (4 atoms, 600 k-points, 4,332-point k-mesh for the density of states): 51 s on 4 vCPUs (Intel Xeon)."]}}